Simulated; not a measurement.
{"formula": "GeTe", "space_group": "R3m", "property": "relaxed structure and ground state", "method": {"name": "BEEF-vdW", "program": "VASP 6.6.1", "in_general": "The crystal is relaxed with density functional theory in VASP, a plane-wave PAW code, using BEEF-vdW, a nonlocal van der Waals functional that was trained on molecules, solids and surfaces, with spin. DFT starts from a learned potential's guess (PET-MAD or PET-OMat) where that lies near the starting structure, and from the starting structure too where the guess goes far. A few collinear magnetic orders are tried wherever a moment survives, and the relaxation keeps the starting symmetry unless such an order lowers it. All this is at 0 K, for perfectly ordered crystals, without zero-point energy, spin–orbit coupling or a Hubbard U. VASP gives the energies, forces and stresses, and our own optimiser moves the atoms and the cell, with the stress corrected for the finite cutoff.", "caveats": ["Spin–orbit coupling, which is left out, may narrow this gap. In our tests on 257 tellurides, pooled over methods from PBE and r²SCAN to hybrids and G₀W₀, it took 0.2 eV off the gap in the median, and up to 0.6."]}, "values": {"volume_Å3_per_atom": 30.13, "density_g_per_cm3": 5.52, "formation_energy_eV_per_atom": -0.099, "band_gap_eV": 0.64, "least_direct_gap_eV": 0.96, "magnetic_order": "none"}, "structure": {"cell": {"a": 4.252, "c": 11.545}, "sites": [["Ge", "3a", 0, 0, 0], ["Te", "3a", 0, 0, 0.4593]], "relaxed_in": "BEEF-vdW", "starting_structure": "a calculated one from the Materials Project", "before_relaxation": {"space_group": "R3m", "cell": {"a": 4.189, "c": 11.037}, "sites": [["Ge", "3a", 0, 0, 0], ["Te", "3a", 0, 0, 0.4634]]}}, "notes_on_the_results": {"notes": ["Relaxed GeTe: space group R3m, 2 atoms in the primitive cell, 30.13 Å³ per atom, 5.52 g/cm³", "Neighbours: Ge has 6 Te (3 at 2.85 and 3 at 3.43 Å) [GeTe₃ trigonal pyramid]. Te has 6 Ge (3 at 2.85 and 3 at 3.43 Å).", "The strongest bonds, judged by their lengths, form layers, and the shortest contact between those is Ge–Te at 3.43 Å.", "Formation energy: −0.099 eV per atom, from Ge (space group Fd-3m) and trigonal Te (space group P3_121).", "Magnetism: no moments survive from a start with parallel spins.", "Band gap (BEEF-vdW): 0.64 eV, indirect, from a point near k = (0.16, 0, 0.84) to a point near k = (0.46, 0, 0.51). The least direct gap is 0.96 eV, at a point near k = (0.41, 0, 0.53). Spin–orbit coupling, which is left out, may narrow this gap. In our tests on 257 tellurides, pooled over methods from PBE and r²SCAN to hybrids and G₀W₀, it took 0.2 eV off the gap in the median, and up to 0.6. Here k is in the reciprocal axes of the conventional cell."]}, "run_times": {"this_calculation": ["VASP, BEEF-vdW single point (2 atoms, 108 k-points, spin-polarised, light settings): 30 s on 16 vCPUs (AMD EPYC).", "The learned potential PET-OMat, finite-difference Hessian to precondition DFT's relaxation, 2 runs (2 atoms): 10 to 11 s each on 4 vCPUs (Intel Xeon).", "VASP, BEEF-vdW relaxation, 2 runs (2 atoms, 4 steps): 32 s (108 k-points) and 45 s (7×7×7 k-mesh) on 16 vCPUs (Intel Xeon).", "VASP, BEEF-vdW single point with band energies (2 atoms, 7×7×7 k-mesh, bands at 424 k-points): 45 s on 16 vCPUs (Intel Xeon).", "Together these used 42 vCPU-minutes."]}}